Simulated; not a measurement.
{"formula": "Y2FeNiSi4", "space_group": "Amm2", "property": "altermagnetism and spin splitting", "method": {"name": "r²SCAN", "program": "dft", "known_error": "Its classing of a given order agreed with a second analysis for all 137 antiferromagnets in our tests, so it is as sure as the calculated order and structure."}, "notes": ["In the calculated order, spins are opposed in all of the Fe–Fe pairs at 3.97 Å and in none at 4.04 Å. The real crystal's pattern can be another.", "The remaining notes are on the crystal's structure and ground state.", "r²SCAN puts the magnetic metals Cr, Fe and Co too low in energy beside many of their compounds, so one that has been made can seem unstable, most of all where that element is among its competing phases.", "r²SCAN can give a metal moments that are too large, or that the real one lacks, and can choose the wrong order."], "structure": {"cell": {"a": 3.966, "b": 4.044, "c": 16.376}, "sites": [["Y", "2a", 0, 0, 0], ["Y", "2b", 0.5, 0, 0.2104], ["Fe", "2a", 0, 0, 0.7876], ["Ni", "2b", 0.5, 0, 0.4293], ["Si", "2a", 0, 0, 0.3569], ["Si", "2a", 0, 0, 0.6485], ["Si", "2b", 0.5, 0, 0.5655], ["Si", "2b", 0.5, 0, 0.858]], "relaxed_in": "r²SCAN", "starting_structure": "a calculated one from the Open Quantum Materials Database"}, "values": {"is_altermagnet": false, "largest_spin_moment_within_a_sphere_μB": 1.47}, "ground_state": {"method": "r²SCAN", "program": "dft", "energy_above_hull_meV_per_atom": 51, "magnetic_order": "antiferromagnetic"}, "notes_on_the_results": {"notes": ["It isn't an altermagnet, since a translation takes one spin's atoms to the other's, which makes the two spins' bands the same at every k-point. None of the orders that were searched is one."]}}